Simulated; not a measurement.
{"formula": "TmMo6S8", "space_group": "R-3", "property": "core-level binding energy in X-ray photoemission", "of": {"line": "S 2p3/2"}, "method": {"name": "HSE06 without the valence electrons' spin–orbit coupling, with a core electron lifted to the Fermi level on one atom in a supercell of 30 atoms, and the valence electrons relaxed (ΔSCF)", "program": "our DFT code", "known_error": "In our tests without moments, this calculation in HSE06 missed 25 measured lines of B to Ti by 0.45 eV on average, mostly on the low side."}, "notes": ["The sites of S are numbered as the structure lists them, and a value without a site is the mean over its atoms.", "The energies are the calculation's own, with no measured line to set their scale. In the supercell, our DFT code's search for a lower state of the electrons was off. Satellites, vibrations and surfaces are left out.", "The remaining notes are on the crystal's structure and ground state.", "Tm is calculated as trivalent, with its 4f electrons held in the core, so their moment and levels are left out. Its PAW file is pslibrary's, regenerated with an added f projector that was set by agreement with VASP."], "values": {"binding_energy_from_the_fermi_level_eV": 161.12, "binding_energy_from_the_fermi_level_by_site_eV": {"S1": 160.88, "S2": 161.19}, "counted_from": "the Fermi level"}, "structure": {"cell": {"a": 9.117, "c": 11.253}, "sites": [["Tm", "3a", 0, 0, 0], ["Mo", "18f", 0.0186, 0.1761, 0.4018], ["S", "6c", 0, 0, 0.2364], ["S", "18f", 0.0034, 0.6213, 0.7486]], "relaxed_in": "r²SCAN", "starting_structure": "a calculated one from the Materials Project"}, "ground_state": {"method": "r²SCAN", "program": "our DFT code", "energy_above_hull_meV_per_atom": 0, "magnetic_order_without_4f_moments": "none"}, "notes_on_the_results": {"notes": ["The same calculation in plain r²SCAN gives a mean of 163.34 eV. Part of that difference is the core's own, and alike in all of the element's crystals.", "The remaining notes are on the crystal's structure and ground state.", "The ground state's Fermi level lies about 0.2 eV below a gap of about 1.1 eV, with 1 hole between them for every 15 atoms."]}, "run_times": {"this_property": ["Our DFT code, HSE06 single point (15 atoms, 100 k-points): 3.0 min on 16 vCPUs (AMD EPYC).", "Our DFT code, HSE06 ΔSCF core-level binding energy from a ground state and a spin-polarised core-hole run (30 atoms, 50 k-points): 33 min on 16 vCPUs (AMD EPYC).", "Our DFT code, HSE06 ΔSCF core-level binding energy from a ground state and a spin-polarised core-hole run (30 atoms, 50 k-points): 70 min on 32 vCPUs (Intel Xeon).", "Our DFT code, r²SCAN single point (15 atoms, 100 k-points): 11 s on 4 vCPUs (AMD EPYC).", "Our DFT code, r²SCAN ΔSCF core-level binding energy from a ground state and a spin-polarised core-hole run, 2 runs (30 atoms, 50 k-points): 44 s to 1.9 min each on 16 vCPUs (AMD EPYC).", "Together these used 48 vCPU-hours."]}}